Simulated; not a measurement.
{"formula": "Mg2CrO2(BO3)", "space_group": "Pbam", "property": "electric field gradients and quadrupole couplings", "method": {"name": "r²SCAN+U (U = 1 eV on Cr)", "program": "dft", "known_error": "In our tests on 74 crystals, none a known magnet or with a U, 83 quadrupole couplings lay typically 10% from the measured ones, but small ones can be far off, and in four salts with nearly degenerate d orbitals Fe's Mössbauer splittings were mostly 1.6 to 3 times too large."}, "notes": ["The gradients are for atoms at rest. Vzz is the tensor's principal value of largest size. A coupling is the size of eQVzz/h, for the isotope's tabulated quadrupole moment Q (Stone, IAEA, INDC(NDS)-0833, 2021). A site's number counts its element's sites in the structure's order.", "The gradients are those of the magnetic state, whose order, uneven filling of the orbitals or slight distortion can give a site a gradient or an asymmetry that the structure's symmetry forbids. Where it makes a site's atoms differ, the largest is given. An NQR line leaves out the hyperfine field of that order, which would split it.", "The remaining notes are on the crystal's structure and ground state.", "In our tests on oxides, the gap in r²SCAN with a U missed measured ones by 0.5 eV on average, and was about as often too wide as too narrow.", "r²SCAN+U can choose the wrong magnetic order, or give one to a crystal that really has none."], "caution": "Some of these results are doubtful; see the notes after them.", "structure": {"cell": {"a": 9.244, "b": 12.16, "c": 2.989}, "sites": [["Mg", "2a", 0, 0, 0], ["Mg", "2d", 0, 0.5, 0.5], ["Mg", "4g", -0.0001, 0.2809, 0], ["Cr", "4h", 0.2407, 0.887, 0.5], ["B", "4h", 0.2299, 0.1401, 0.5], ["O", "4g", 0.1086, 0.8573, 0], ["O", "4g", 0.1194, 0.4237, 0], ["O", "4h", 0.1224, 0.6418, 0.5], ["O", "4h", 0.1517, 0.0423, 0.5], ["O", "4h", 0.1537, 0.2383, 0.5]], "relaxed_in": "r²SCAN+U (U = 1 eV on Cr)", "starting_structure": "a guess, made by putting other elements into another crystal's structure, and relaxing or resizing it with learned potentials"}, "values": {"sites": {"Mg1": {"Vzz_1e21_V_per_m2": -2.31, "asymmetry": 0.12, "isotope": "25Mg", "quadrupole_coupling_size_MHz": 11.1, "highest_NQR_line_MHz": 3.33}, "Mg2": {"Vzz_1e21_V_per_m2": 0.65, "asymmetry": 0.21, "isotope": "25Mg", "quadrupole_coupling_size_MHz": 3.15, "highest_NQR_line_MHz": 0.936}, "Mg3": {"Vzz_1e21_V_per_m2": -2.22, "asymmetry": 0.12, "isotope": "25Mg", "quadrupole_coupling_size_MHz": 10.7, "highest_NQR_line_MHz": 3.19}, "Cr": {"Vzz_1e21_V_per_m2": 4.03, "asymmetry": 0.38, "isotope": "53Cr", "quadrupole_coupling_size_MHz": 14.6, "highest_NQR_line_MHz": 7.48}, "B": {"Vzz_1e21_V_per_m2": 2.72, "asymmetry": 0.12, "Vzz_axis": "along c", "isotope": "11B", "quadrupole_coupling_size_MHz": 2.67, "highest_NQR_line_MHz": 1.34}, "O1": {"Vzz_1e21_V_per_m2": -3.56, "asymmetry": 0.84, "isotope": "17O", "quadrupole_coupling_size_MHz": 2.2, "highest_NQR_line_MHz": 0.598}, "O2": {"Vzz_1e21_V_per_m2": -4.75, "asymmetry": 0.75, "isotope": "17O", "quadrupole_coupling_size_MHz": 2.94, "highest_NQR_line_MHz": 0.811}, "O3": {"Vzz_1e21_V_per_m2": 6.28, "asymmetry": 0.9, "isotope": "17O", "quadrupole_coupling_size_MHz": 3.89, "highest_NQR_line_MHz": 1.05}, "O4": {"Vzz_1e21_V_per_m2": 6.46, "asymmetry": 0.21, "isotope": "17O", "quadrupole_coupling_size_MHz": 4.0, "highest_NQR_line_MHz": 1.19}, "O5": {"Vzz_1e21_V_per_m2": 5.74, "asymmetry": 0.18, "isotope": "17O", "quadrupole_coupling_size_MHz": 3.55, "highest_NQR_line_MHz": 1.06}}}, "ground_state": {"method": "r²SCAN+U", "program": "dft", "energy_above_hull_meV_per_atom": 0, "magnetic_order": "antiferromagnetic"}, "notes_on_the_results": {"notes": ["By Löwdin's projections, B's p orbital along the axis of Vzz holds 0.54 electrons, and the two across it 0.64 each on average. These counts move charge from anions to cations, so they compare only between sites with like neighbours, and to about 0.03 electron. In our tests an imbalance of under 0.2 electron followed the gradient poorly.", "Where the asymmetry is near 1, Vzz's sign and axis say little."]}, "run_times": {"this_property": ["r²SCAN+U single point with electric field gradients (72 atoms, 60 k-points, spin-polarised): 91 s on 16 vCPUs (AMD EPYC).", "r²SCAN+U single point (72 atoms, 60 k-points, spin-polarised): 1.9 min on 16 vCPUs (AMD EPYC).", "Together these used 55 vCPU-minutes."]}}